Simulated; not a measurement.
{"formula": "Hf4SnAsN2", "space_group": "P-6m2", "property": "Mössbauer parameters", "of": {"nucleus": "119Sn"}, "method": {"name": "r²SCAN", "program": "dft", "known_error": "In our tests its isomer shifts missed 27 measured ones by 0.12 mm/s on average, and its splittings were typically a quarter off, and too large for tin(II)."}, "notes": ["The parameters are for atoms at rest. Velocities are for the γ ray of 23.87 keV. The splitting has the sign of eQVzz, for the excited level's tabulated quadrupole moment Q of −132 mb (Stone, IAEA, INDC(NDS)-0833, 2021).", "The isomer shift is against CaSnO₃ or SnO₂, from the density at the nucleus by a straight line that is fitted to the measured shifts of 27 sites. How well it ranks similar crystals hasn't been tested.", "Spin–orbit coupling is left out, which can move the gradients at and beside Hf and Sn. In our tests it moved some heavy elements' by next to nothing, and Bi's in Bi₂Se₃ by over half."], "structure": {"cell": {"a": 3.347, "c": 13.174}, "sites": [["Hf", "2g", 0, 0, 0.3584], ["Hf", "2h", "1/3", "2/3", 0.1758], ["Sn", "1a", 0, 0, 0], ["As", "1d", "1/3", "2/3", 0.5], ["N", "2i", "2/3", "1/3", 0.2669]], "relaxed_in": "r²SCAN", "starting_structure": "a calculated one from the Open Quantum Materials Database"}, "values": {"sites": {"Sn": {"isomer_shift_mm_per_s": 1.95, "quadrupole_splitting_mm_per_s": 1.88, "Vzz_1e21_V_per_m2": -22.7, "asymmetry": 0, "Vzz_axis": "along c"}}}, "ground_state": {"method": "r²SCAN", "program": "dft", "energy_above_hull_meV_per_atom": 118, "magnetic_order": "none"}, "notes_on_the_results": {"notes": ["At Sn, a coarser mesh of k-points changes the quadrupole splitting by 0.13 mm/s.", "By Löwdin's projections, Sn's valence shell holds 1.36 s and 2.88 p electrons, of which the p orbital along the axis of Vzz holds 1.17 electrons, and the two across it 0.85 each on average. These counts move charge from anions to cations, so they compare only between sites with like neighbours, and to about 0.03 electron. In our tests such counts followed large changes of a gradient, but not always those of about 10%. In a few test crystals an s electron was worth about +3.6 mm/s of shift, and a p electron −0.4."]}, "run_times": {"this_property": ["r²SCAN single point with electric field gradients (8 atoms, 4,032 k-points): 66 s on 16 vCPUs (Intel Xeon).", "r²SCAN single point with electric field gradients (8 atoms, 1,805 k-points): 84 s on 4 vCPUs (Intel Xeon).", "r²SCAN single point (8 atoms, 900 k-points): 80 s on 4 vCPUs (Intel Xeon).", "Together these used 29 vCPU-minutes."]}}